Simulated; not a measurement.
{"formula": "BNH2F2", "space_group": "Cmc2_1", "property": "orbital make-up of the electronic states", "method": {"name": "r²SCAN+rVV10, with Löwdin's projections of the states", "program": "our DFT code", "known_error": "In our tests on 61 crystals, our DFT code and VASP agreed within 0.05 eV on a centre and 1 point on a share nine times in ten, but another choice of orbitals often changes a share by 10 to 60% of itself, and typically moves a centre by 0.1 eV, or by 0.3 for an early metal's d and 0.7 for a metal's p."}, "notes": ["Our DFT code projects the states on free atoms' orbitals, made orthogonal by Löwdin's method, and our own script averages over energy, so counts and shares are approximate.", "A shell's centre is the mean energy of the middle 80% of its filled states, over all its element's atoms, and its marks are the means around their 10% and 90% points. Its count includes its share of the bonds, so a formally empty shell has one too.", "What a shell has below the lowest energy that is counted, as in the 2s bands of N, O and F, is left out, so its count can be short.", "Energies are from the valence-band top, and states are counted down to −12 eV. A shell may have gaps between its marks, so its centre is a mean and needn't be a level. Weight in a distant band can pull a mark far out, and the centre too.", "The shares of the highest filled and the lowest empty state are means over any states that are degenerate with them. Those within 0.3 eV can differ, since a flatter band nearby can outweigh that state.", "The remaining notes are on the crystal's structure and ground state.", "The gap in r²SCAN+rVV10 is typically 20 to 30% too narrow, by our tests."], "caution": "Some of these results are doubtful; see the notes after them.", "structure": {"cell": {"a": 8.118, "b": 4.906, "c": 4.554}, "sites": [["B", "4a", 0, 0.1516, 0], ["N", "4a", 0, 0.1336, 0.3471], ["H", "8b", 0.1004, 0.2414, 0.4176], ["F", "8b", 0.1407, 0.2933, 0.9116]], "relaxed_in": "r²SCAN+rVV10", "starting_structure": "a calculated one from the Alexandria database"}, "values": {"filled_shells": {"B 2p": {"electrons_per_atom": 1.0, "centre_eV": -4.46, "lower_mark_eV": -6.1, "upper_mark_eV": -2.3}, "N 2p": {"electrons_per_atom": 4.2, "centre_eV": -3.95, "lower_mark_eV": -6.5, "upper_mark_eV": -0.7}, "H 1s": {"electrons_per_atom": 0.4, "centre_eV": -4.8, "lower_mark_eV": -6.4, "upper_mark_eV": -2.2}, "F 2p": {"electrons_per_atom": 5.5, "centre_eV": -2.66, "lower_mark_eV": -5.8, "upper_mark_eV": -1.0}}, "shares_within_0.3_eV_of_the_valence_band_top_percent": {"F 2p": 47, "N 2p": 46, "B 2p": 5, "the rest": 2}, "shares_within_0.3_eV_of_the_conduction_band_bottom_percent": {"H 1s": 46, "B 2p": 4, "N 2p": 4, "F 2p": 1, "the rest": 46}, "shares_of_the_highest_filled_state_percent": {"F 2p": 50, "N 2p": 44, "B 2p": 4, "the rest": 1}, "shares_of_the_lowest_empty_state_percent": {"H 1s": 47, "N 2p": 3, "B 2p": 2, "the rest": 47}}, "ground_state": {"method": "r²SCAN+rVV10", "program": "our DFT code", "energy_above_hull_meV_per_atom": 17, "magnetic_order": "none"}, "notes_on_the_results": {"notes": ["The rest of the states lies in shells that aren't named, such as most elements' outer s, or in no orbital, as between the atoms. At the conduction-band bottom it is so large that the named shells are a poor description."]}, "run_times": {"this_property": ["Our DFT code, r²SCAN+rVV10 single point with density of states (12 atoms, 6×6×6 k-mesh, 2,028-point k-mesh for the density of states): 14 s on 16 vCPUs (Intel Xeon)."]}}